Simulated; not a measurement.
{"formula": "ZrPO4", "space_group": "Cm", "property": "lattice thermal conductivity", "of": {"temperature_K": 600}, "method": {"name": "the phonons' Boltzmann equation with three-phonon, four-phonon and isotope scattering, and wave-like tunnelling between branches, on forces from r²SCAN", "program": "The DFT code, phono3py 4.13 and FourPhonon 1.3, with our own scripts for the force constants", "known_error": "In our test of r²SCAN near 300 K on 7 crystals with such strongly damped phonons, it was typically a factor of 1.4 from the measured value, and mostly too low."}, "notes": ["The crystal is taken as perfectly ordered, and any mixing of its elements on one kind of site, as in a solid solution, would usually lower the conductivity, and greatly if their masses differ widely.", "The conductivity is a mean over directions, for the perfect lattice as it is at 0 K, whether or not that survives to this temperature.", "The force constants were fitted to the forces in 142 randomly displaced supercells, with Born charges found by perturbation theory with r²SCAN.", "The strongest bonds set the cubic forces' share, which says little of a loosely held atom.", "The carriers' medians are weighted by the heat that each mode carries, and that of the free path needn't be the product of the other two. These medians follow whichever modes still carry the heat, so more scattering can raise them.", "Branches are counted from the lowest at each wavevector.", "The phonons' mesh has 630 wavevectors, and a listed mode's share of the heat is that of all its equivalent wavevectors together. The modes nearest Γ also stand for the longer waves that the mesh misses, so their shares, and those of the lowest frequencies, depend on the mesh. The four-phonon rates are sampled at random, so the lifetime and share of a mode that is scattered mostly that way can be far off.", "Tunnelling between branches is in the conductivity, and is left out of the shares of the heat and of the medians.", "An element's sites are numbered in the order in which the structure lists them.", "Wavevectors q are in the reciprocal axes of the conventional cell.", "The remaining notes are on the crystal's structure and ground state.", "The gap in r²SCAN is typically 20 to 30% too narrow, by our tests."], "caution": "Some of these results are doubtful; see the notes after them.", "values": {"conductivity_W_per_m_K": 2.8, "conductivity_by_axis_W_per_m_K": {"a": 2.8, "b": 3.7, "c": 2.2}, "principal_conductivities_W_per_m_K": [1.9, 2.9, 3.7], "isotopically_pure_conductivity_W_per_m_K": 2.8, "conductivity_in_100_nm_grains_W_per_m_K": 2.4, "conductivity_by_axis_within_one_100_nm_grain_W_per_m_K": {"a": 2.4, "b": 3.1, "c": 1.8}, "frequency_below_which_heat_is_carried_in_100_nm_grains_cm-1": {"50%": 78, "90%": 272}, "percent_of_heat_by_the_lowest_three_branches_in_100_nm_grains": 72, "lattice_thermal_diffusivity_mm2_per_s": 1.1, "isochoric_heat_capacity_MJ_per_m3_K": 2.65, "heat_carriers": {"median_free_path_nm": 12, "median_speed_km_per_s": 3.3, "median_lifetime_ps": 3.1, "percent_of_heat_capacity_that_carries_half_the_heat": 0.92}, "frequency_below_which_heat_is_carried_cm-1": {"50%": 69, "90%": 229}, "percent_of_heat_by_frequency_cm-1": {"0 to 100": 73, "100 to 200": 16, "200 to 300": 4, "300 to 400": 2, "400 to 500": 0, "500 to 600": 0, "600 to 700": 1, "over 700": 5}, "percent_of_heat_by_branch": {"1": 33, "2": 32, "3": 12, "4": 5, "5": 2, "6": 2, "7 to 36": 14}, "modes_that_carry_the_most_heat": [{"branch": 1, "at": "q = (0, 1/7, 0)", "equivalent_wavevectors": 2, "frequency_cm-1": 23, "speed_km_per_s": 3.1, "lifetime_ps": 56, "percent_of_heat": 3.5}, {"branch": 2, "at": "q = (0, 1/7, 0)", "equivalent_wavevectors": 2, "frequency_cm-1": 29, "speed_km_per_s": 4.0, "lifetime_ps": 24, "percent_of_heat": 2.5}, {"branch": 1, "at": "q = (0, 1/7, 1/9)", "equivalent_wavevectors": 4, "frequency_cm-1": 29, "speed_km_per_s": 3.2, "lifetime_ps": 20, "percent_of_heat": 2.3}, {"branch": 1, "at": "q = (0, 0, 1/9)", "equivalent_wavevectors": 2, "frequency_cm-1": 17, "speed_km_per_s": 3.2, "lifetime_ps": 37, "percent_of_heat": 2.0}, {"branch": 1, "at": "q = (1/5, 1/7, 0)", "equivalent_wavevectors": 4, "frequency_cm-1": 35, "speed_km_per_s": 3.5, "lifetime_ps": 14, "percent_of_heat": 1.9}, {"branch": 2, "at": "q = (0, 1/7, 1/9)", "equivalent_wavevectors": 4, "frequency_cm-1": 41, "speed_km_per_s": 4.0, "lifetime_ps": 11, "percent_of_heat": 1.9}, {"branch": 1, "at": "q = (1/5, 0, −1/9)", "equivalent_wavevectors": 2, "frequency_cm-1": 32, "speed_km_per_s": 3.7, "lifetime_ps": 19, "percent_of_heat": 1.8}, {"branch": 2, "at": "q = (0, 0, 1/9)", "equivalent_wavevectors": 2, "frequency_cm-1": 22, "speed_km_per_s": 3.5, "lifetime_ps": 27, "percent_of_heat": 1.7}], "heat_capacity_weighted_anharmonic_linewidth_percent_of_frequency": 4.4, "cubic_forces_at_classical_thermal_displacements_percent_of_harmonic": 18, "four_phonon_percent_of_heat_carrying_phonons_scattering": 26, "tunnelling_percent_of_conductivity": 18}, "structure": {"cell": {"a": 8.565, "b": 6.599, "c": 6.185, "beta": 109.15}, "sites": [["Zr", "2a", 0, 0, 0], ["Zr", "2a", 0.4733, 0, 0.2311], ["P", "2a", 0.5508, 0, 0.7903], ["P", "2a", 0.9175, 0, 0.429], ["O", "2a", 0.0234, 0, 0.6782], ["O", "2a", 0.239, 0, 0.1656], ["O", "2a", 0.7348, 0, 0.3938], ["O", "2a", 0.7423, 0, 0.8785], ["O", "4b", -0.0001, 0.3249, 0.943], ["O", "4b", 0.4681, 0.3206, 0.3028]], "relaxed_in": "r²SCAN", "starting_structure": "a calculated one from the Alexandria database"}, "ground_state": {"method": "r²SCAN", "program": "dft", "energy_above_hull_meV_per_atom": 101, "magnetic_order": "none"}, "notes_on_the_results": {"notes": ["The direction of the lowest principal value lies 14° from the normal to a and b.", "The conductivity would be 38% higher without four-phonon scattering, and unchanged in the relaxation-time approximation.", "Our own correction for the longest sound waves, which phono3py's mesh samples poorly, gives 11% of the conductivity.", "The grains' walls are taken to scatter every phonon. The conductivity in grains includes 0.51 W/(m K) of tunnelling, which was calculated again with the walls' scattering added to the modes' widths. The values by axis within one grain include tunnelling.", "Tunnelling isn't calculated again for the mean values without four-phonon scattering and with one isotope of each element, but is held at 0.51 W/(m K).", "By the fitted force constants, the lowest optical mode at Γ is 73 cm⁻¹, with 97% of its kinetic energy on O (22% on O5 and 21% on O4); and the lowest mode of the waves that double the cell, at q = (0, 0, 1/2), is 42 cm⁻¹, with 76% of its kinetic energy on O (23% on O4 and 20% on O3) and 15% on Zr. A mode can be low because its atoms are heavy, so these shares needn't show which atom is held most loosely.", "At 600 K its phonons are strongly damped. Heat then also shifts their frequencies, which is left out, and can change the value by a third or more.", "A separate calculation of its harmonic spectrum, by frozen waves, found no imaginary mode at its own wavevectors."]}, "run_times": {"this_property": ["Drawing of randomly displaced supercells: 2 s on 4 vCPUs (AMD EPYC).", "r²SCAN single point, 108 runs: from 9 s (36 atoms, 2×2×2 k-mesh) to 33 s (48 atoms, 2×2×2 k-mesh) on 4 vCPUs, summing to 40 min.", "r²SCAN single point, 38 runs (60 atoms): from 8 s (6 k-points) to 20 s (2×2×2 k-mesh) on 16 vCPUs (Intel Xeon), summing to 8.2 min.", "r²SCAN DFPT permittivity and Born charges with their ground state (12 atoms, 60 k-points, further k-points of its own for the field's response): 9 s on 16 vCPUs (AMD EPYC).", "phono3py and FourPhonon, phonon Boltzmann transport with three-phonon scattering and randomly sampled four-phonon processes, after a fit of force constants to given forces (12 atoms, 630 three-phonon q-points): 2.5 min on 16 vCPUs (AMD EPYC).", "Together these used 5.6 vCPU-hours."]}}